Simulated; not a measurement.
{"formula": "MnNi3Al4", "space_group": "P4/mmm", "property": "magnetic moments under pressure", "method": {"name": "r²SCAN, from cells of slightly less and more volume with the shape and atoms relaxed, at 0 K", "program": "dft", "known_error": "In our tests of r²SCAN on three strongly magnetic metals, the net moment's fall with pressure was within 12% of the measured one in two of them, but three times too small in YFe₂, and in 29 crystals whose d ln m/d ln V was 1 or more, another meta-GGA found no magnetic order in half, and typically differed by a factor of two in the rest."}, "notes": ["The remaining notes are on the crystal's structure and ground state.", "r²SCAN can give a metal moments that are too large, or that the real one lacks, and can choose the wrong order."], "caution": "The crystal's structure or ground state is in some doubt; see the notes after the results.", "values": {"log_moment_slope_with_log_volume": 1.78, "hydrostatic_bulk_modulus_GPa": 137}, "structure": {"cell": {"a": 2.836, "c": 12.178}, "sites": [["Mn", "1a", 0, 0, 0], ["Ni", "1b", 0, 0, 0.5], ["Ni", "2g", 0, 0, 0.2621], ["Al", "2h", 0.5, 0.5, 0.1419], ["Al", "2h", 0.5, 0.5, 0.381]], "relaxed_in": "r²SCAN", "starting_structure": "a guess, made by putting other elements into another crystal's structure, and relaxing or resizing it with learned potentials"}, "ground_state": {"method": "r²SCAN", "program": "dft", "energy_above_hull_meV_per_atom": 7, "magnetic_order": "antiferromagnetic", "kind_of_order_is_decided_in_this_method": false}, "notes_on_the_results": {"notes": ["With 2% less and more volume (steps of 0.02 in ln V), and the shape and atoms relaxed, in the same magnetic order, the pressure changes by +2.83 and −2.66 GPa, which is a bulk modulus of 137 GPa. Each 1% of volume changes a by 0.30% and c by 0.41%.", "The integral of the spin density's size, which is 0.45 μB per atom, changes by −3.89% when squeezed and by +3.21% when stretched, so d ln m/d ln V is 1.78.", "The remaining notes are on the crystal's structure and ground state.", "The magnetic order is undecided, since the lowest states are too close to rank with confidence."]}, "run_times": {"this_property": ["r²SCAN relaxation in a fixed cell, 7 runs (16 atoms, 450 k-points, spin-polarised): from 21 s (2 steps) to 48 s (1 step) on 16 vCPUs, summing to 4.0 min."]}}